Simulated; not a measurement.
{"formula": "Mn2Fe3Ga3", "space_group": "Pmmm", "property": "relaxed structure and formation energy", "method": {"name": "r²SCAN", "program": "dft", "known_error": "On magnetic metals in our tests, it missed measured formation enthalpies by 0.08 eV per atom and volumes by 2% on average. Its competing phases and elements may have used one too. Put on one zero, their energies agreed within 0.13 meV per atom in nine of ten, but about one magnetic run in fifty ended in another state."}, "notes": ["A learned potential took the relaxation's first steps, and DFT finished it. No distortion of lower symmetry was looked for, except any that an order of spins or orbitals brings, so the crystal may be unstable against one.", "The hull is built from a list of measured and predicted phases of these elements, in the same method. Most of those were relaxed by a learned potential and then loosely by DFT, which in a few left the potential's cell as it was.", "In our tests the cohesive energies of 22 transition metals missed by 0.4 eV per atom on average, and a compound carries its elements' errors in proportion.", "The states at the Fermi level are averaged over about 0.1 eV.", "A label such as Fe1 counts that element's sites, in the structure's order.", "The formation energy is relative to antiferromagnetic δ-Mn (lower in r²SCAN than its usual form), ferromagnetic bcc Fe and α-Ga.", "Our list of phases has no other structure of this formula, so none was compared.", "r²SCAN puts the magnetic metals Cr, Fe and Co too low in energy beside many of their compounds, so one that has been made can seem unstable, most of all where that element is among its competing phases. In our tests, the formation energies of CoSb, Co₂P, Zr₂Co, HfCo₂, FeGe, FeSi and Cr₃Si lay about 0.1 to 0.2 eV per atom above measured ones, but those of Pt's alloys with Cr or Fe (CrPt₃, FePt, FePt₃ and Fe₃Pt) lay about as far below.", "r²SCAN can give a metal moments that are too large, or that the real one lacks, and can choose the wrong order."], "values": {"formation_energy_eV_per_atom": -0.134, "energy_above_hull_meV_per_atom": 47, "cohesive_energy_eV_per_atom": 3.76, "band_gap_eV": 0.0, "states_at_fermi_level_per_eV_per_atom": 0.51, "unenhanced_sommerfeld_coefficient_mJ_per_K2_per_mol_of_atoms": 1.21, "density_g_per_cm3": 7.8, "volume_Å3_per_atom": 12.94, "magnetic_order": "ferromagnetic", "kind_of_order_is_decided_in_this_method": true, "net_moment_μB_per_formula_unit": 13.49, "dimensions_of_bonding": 3, "is_polar": false, "nearest_neighbours_Å": {"Fe–Ga": 2.58, "Fe–Fe": 2.59, "Mn–Ga": 2.59}, "neighbours": {"Mn": "6 Ga (4 at 2.59 and 2 at 2.67 Å) and 6 Fe (2 at 2.64, 2 at 2.65 and 2 at 2.68 Å) [cuboctahedron]", "Fe1": "4 Ga at 2.58 Å, 4 Fe at 2.59 Å and 4 Mn at 2.68 Å [cuboctahedron]", "Fe2": "4 Fe at 2.59 Å, 4 Ga at 2.60 Å and 4 Mn at 2.65 Å [cuboctahedron]", "Fe3": "8 Ga (4 at 2.59 and 4 at 2.74 Å) and 4 Mn at 2.64 Å [cuboctahedron]", "Ga1": "4 Fe at 2.59 Å, 4 Mn at 2.67 Å and 4 Ga at 2.72 Å [cuboctahedron]", "Ga2": "6 Fe (2 at 2.58, 2 at 2.60 and 2 at 2.74 Å), 4 Mn at 2.59 Å and 2 Ga at 2.72 Å [cuboctahedron]"}, "shortest_distances_of_other_pairs_Å": {"Mn–Mn": 3.63}, "lowest_mixture_of_other_formulas": [{"formula": "Fe3Ga", "space_group": "Pm-3m", "share_of_atoms": 0.5, "formation_energy_eV_per_atom": -0.126, "structure_is_from": "the Materials Project"}, {"formula": "MnGa", "space_group": "P4/mmm", "share_of_atoms": 0.5, "formation_energy_eV_per_atom": -0.236, "structure_is_from": "the Materials Project"}], "energy_above_that_mixture_meV_per_atom": 47}, "structure": {"cell": {"a": 3.697, "b": 3.632, "c": 7.712}, "sites": [["Mn", "2q", 0, 0, 0.2509], ["Fe", "1b", 0.5, 0, 0], ["Fe", "1e", 0, 0.5, 0], ["Fe", "1g", 0, 0.5, 0.5], ["Ga", "1d", 0.5, 0, 0.5], ["Ga", "2t", 0.5, 0.5, 0.2375]], "relaxed_in": "r²SCAN", "before_relaxation": {"source": "a calculated one from the Alexandria database", "space_group": "Pmmm", "cell": {"a": 3.633, "b": 3.695, "c": 7.58}, "sites": [["Mn", "2q", 0, 0, 0.2489], ["Fe", "1b", 0.5, 0, 0], ["Fe", "1e", 0, 0.5, 0], ["Fe", "1g", 0, 0.5, 0.5], ["Ga", "1d", 0.5, 0, 0.5], ["Ga", "2t", 0.5, 0.5, 0.2361]]}}, "notes_on_the_results": {"notes": ["The relaxed crystal is itself among the listed phases, one from Alexandria."]}, "run_times": {"relaxation_and_ground_state": ["The learned potential PET-OMat, first guess at the structure, which DFT may not use (8 atoms): 14 s on 4 vCPUs (AMD EPYC).", "r²SCAN single point, 12 runs (8 atoms, spin-polarised): from 8 s (100 k-points) to 23 s (432 k-points, light settings) on 4 vCPUs (AMD EPYC), summing to 3.4 min.", "r²SCAN single point, 19 runs (spin-polarised): from 11 s (16 atoms, 216 k-points, light settings) to 34 s (16 atoms, 243 k-points, light settings) on 16 vCPUs (AMD EPYC), summing to 5.3 min.", "r²SCAN relaxation, 5 runs (spin-polarised): from 12 s (8 atoms, 392 k-points, 5 steps) to 31 s (16 atoms, 180 k-points, 8 steps) on 16 vCPUs (AMD EPYC), summing to 97 s.", "r²SCAN single point (8 atoms, 432 k-points, spin-polarised, light settings): 36 s on 4 vCPUs (AMD EPYC).", "r²SCAN single point with band energies (8 atoms, 880 k-points, bands at 342 k-points, spin-polarised): 16 s on 16 vCPUs (AMD EPYC).", "Together these used 2.2 vCPU-hours."]}}